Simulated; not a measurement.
{"formula": "YIn(AsO4)2", "space_group": "I-4m2", "property": "band gap under pressure", "method": {"name": "r²SCAN, from cells of slightly less and more volume with the shape and atoms relaxed, at 0 K", "program": "dft", "known_error": "In our tests of r²SCAN on nine mostly stiff crystals without moments, the gap's dE/d ln V was on average 1.0 eV from the measured one and its dE/dP 7 meV per GPa, though a soft crystal's error per GPa can be many times that."}, "notes": ["The remaining notes are on the crystal's structure and ground state.", "The gap in r²SCAN is typically 20 to 30% too narrow, by our tests."], "structure": {"cell": {"a": 6.975, "c": 6.228}, "sites": [["Y", "2a", 0, 0, 0], ["In", "2c", 0, 0.5, 0.25], ["As", "2b", 0, 0, 0.5], ["As", "2d", 0, 0.5, 0.75], ["O", "8i", 0.1842, 0, 0.6769], ["O", "8i", 0.3198, 0, 0.0698]], "relaxed_in": "r²SCAN", "starting_structure": "a calculated one, made by putting other elements into a structure from the Materials Project or the Crystallography Open Database and relaxing it with the learned potential PET-OMat"}, "values": {"gap_slope_with_pressure_meV_per_GPa": 49.7, "gap_slope_with_log_volume_eV": -6.77, "least_direct_gap_slope_with_log_volume_eV": -6.54, "hydrostatic_bulk_modulus_GPa": 136}, "ground_state": {"method": "r²SCAN", "program": "dft", "energy_above_hull_meV_per_atom": 27, "band_gap_eV": 3.35, "magnetic_order": "none"}, "notes_on_the_results": {"notes": ["With 2% less and more volume (steps of 0.02 in ln V), and the shape and atoms relaxed, the pressure changes by +2.91 and −2.55 GPa, which is a bulk modulus of 136 GPa. Each 1% of volume changes a by 0.44% and c by 0.12%.", "The r²SCAN gap changes by +138 meV when squeezed and by −133 meV when stretched, so dE/d ln V is −6.77 eV and dE/dP is 49.7 meV per GPa.", "The least direct gap changes by +134 meV when squeezed and by −128 meV when stretched, so its dE/d ln V is −6.54 eV and its dE/dP is 47.9 meV per GPa."]}, "run_times": {"this_property": ["r²SCAN relaxation in a fixed cell, 5 runs (12 atoms, 256 k-points): from 7 s (2 steps) to 12 s (4 steps) on 16 vCPUs (AMD EPYC), summing to 49 s.", "r²SCAN single point with band energies, 3 runs (12 atoms, 4×4×4 k-mesh): from 12 s (bands at 40 k-points) to 16 s (bands at 39 k-points) on 4 vCPUs (AMD EPYC), summing to 41 s.", "Together these used 16 vCPU-minutes."]}}